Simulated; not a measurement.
{"formula": "Nb3Ir", "space_group": "Pm-3n", "property": "sound speeds, the Debye temperature, and rough estimates of the thermal conductivity", "method": {"name": "Christoffel's equation for sound, starting from the crystal as relaxed in rev-vdW-DF2", "program": "VASP 6.6.1", "run_in": "rev-vdW-DF2", "by_quantity": ["Debye temperature, longitudinal speed of sound, transverse speed of sound: rev-vdW-DF2, from the elastic constants"], "in_general": "The elastic constants, from strained cells in the ground state's own method, give the speeds and the Debye temperature. Cahill's model gives the conductivity of a glass, and Slack's formula a rough one for the crystal, with no scattering calculated and the anharmonicity guessed from Poisson's ratio. In our test on 51 measured crystals, with r²SCAN's elastic constants, Slack's was typically off by a factor of 2.6, either way. The ground state's own program gives the stresses. Our own scripts fit the elastic constants to them, and apply the published formulas."}, "structure": {"cell": {"a": 5.14}, "sites": [["Nb", "6c", 0.25, 0, 0.5], ["Ir", "2a", 0, 0, 0]], "relaxed_in": "rev-vdW-DF2", "starting_structure": "a measured one from the Crystallography Open Database"}, "values": {"longitudinal_sound_speed_of_a_polycrystal_in_km/s": 5.66, "shear_sound_speed_of_a_polycrystal_in_km/s": 3.0, "Debye_mean_of_the_sound_speeds_in_km/s": 3.32, "highest_sound_speed_in_any_direction_in_km/s": 6.18, "lowest_sound_speed_in_any_direction_in_km/s": 2.61, "acoustic_impedance_of_a_polycrystal_in_MRayl": 65.1, "Debye_temperature_from_the_elastic_constants_in_K": 384, "least_lattice_thermal_conductivity_at_300_K_by_Cahill's_model_in_W/(m_K)": 0.87, "lattice_thermal_conductivity_at_300_K_by_Slack's_formula_in_W/(m_K)": null}, "notes_on_the_results": {"notes": ["Sound, from the elastic constants by VASP's rev-vdW-DF2: in a polycrystal 5.66 km/s lengthwise and 3.00 in shear, from a bulk modulus of 230 GPa, a shear modulus of 104 GPa and a density of 11.52 g/cm³. Its acoustic impedance is 65.1 MRayl.", "The three waves' speeds in km/s are 6.18, 2.61 and 2.61 along a. Over all directions they range from 2.61 to 6.18.", "Debye temperature: 384 K, from a mean speed of 3.32 km/s, which is over the single crystal's directions and weights the slowest waves most.", "Cahill's model gives 0.87 W/(m K) at 300 K for the conductivity that its lattice would have as a glass, which is roughly the least that it could have.", "In rev-vdW-DF2 it is a metal, whose electrons carry and scatter heat, so Slack's estimate is left out."]}, "run_times": {"this_calculation": ["The learned potential PET-OMat, finite-difference Hessian to precondition DFT's relaxation, 2 runs (8 atoms): 6 to 7 s each on 4 vCPUs (Intel Xeon).", "VASP, rev-vdW-DF2 relaxation in a fixed cell for the elastic constants, 2 runs (8 atoms, 13×13×13 k-mesh, 3 steps): 17 to 20 min each on 16 vCPUs.", "Together these used 9.9 vCPU-hours."]}}